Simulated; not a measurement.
{"formula": "C4H4ClCuN2S", "space_group": "P-1", "property": "refractive index and optical absorption", "method": {"name": "r²SCAN+rVV10 by independent particles, moved to HSE06's gap, without excitons, local fields, phonons or spin–orbit coupling", "program": "dft", "known_error": "In our tests on 54 crystals with direct gaps over 1.2 eV, it missed the refractive index measured below the gap by 3% on average, while Abbe numbers were about a quarter too high, and absorption near the edge was often only half the measured."}, "notes": ["Local fields would lower the index and the absorption most for light polarised perpendicular to its chains.", "The onsets share the error of HSE06's gap. In our tests on 80 compounds of Cu or Ag, HSE06 missed the measured gap by 0.35 eV on average, and was usually too narrow.", "The remaining notes are on the crystal's structure and ground state.", "r²SCAN binds monovalent Cu in halides too weakly against divalent Cu and the metal, by 0.3 to 0.5 eV for each Cu atom in our tests against measurement. So it makes the real CuCl, CuBr and CuI unstable, and halides with less Cu too stable.", "r²SCAN+rVV10 puts Cu's and Ag's filled d levels too high, so such a compound's gap is typically 0.6 to 1.1 eV too narrow, and can close."], "structure": {"cell": {"a": 7.234, "b": 7.334, "c": 12.867, "alpha": 84.63, "beta": 83.88, "gamma": 63.87}, "sites": [["Cu", "2i", 0.0514, 0.1835, 0.2546], ["Cu", "2i", 0.1659, 0.0036, 0.8425], ["C", "2i", 0.1046, 0.3911, 0.6842], ["C", "2i", 0.1567, 0.6198, 0.561], ["C", "2i", 0.2634, 0.4708, 0.4896], ["C", "2i", 0.2877, 0.2776, 0.5199], ["C", "2i", 0.2912, 0.9158, 0.0615], ["C", "2i", 0.3315, 0.4025, 0.9804], ["C", "2i", 0.4165, 0.3726, 0.8793], ["C", "2i", 0.4495, 0.2735, 0.0586], ["N", "2i", 0.0796, 0.5832, 0.6557], ["N", "2i", 0.2073, 0.2436, 0.6144], ["N", "2i", 0.3636, 0.8795, 0.9606], ["N", "2i", 0.3985, 0.7848, 0.1389], ["H", "2i", 0.1306, 0.7758, 0.5418], ["H", "2i", 0.2368, 0.0955, 0.6397], ["H", "2i", 0.18, 0.5225, 0.9989], ["H", "2i", 0.3243, 0.5053, 0.414], ["H", "2i", 0.3385, 0.8166, 0.2159], ["H", "2i", 0.3635, 0.1492, 0.4706], ["H", "2i", 0.347, 0.4702, 0.8121], ["H", "2i", 0.3956, 0.2945, 0.1407], ["S", "2i", 0.0136, 0.3363, 0.8041], ["S", "2i", 0.0678, 0.1279, 0.0912], ["Cl", "2i", 0.2523, 0.9214, 0.3641], ["Cl", "2i", 0.3723, 0.8024, 0.7062]], "relaxed_in": "r²SCAN+rVV10", "starting_structure": "a measured one from the Crystallography Open Database"}, "values": {"refractive_index_at_long_wavelengths": 2.07, "electronic_permittivity": 4.29, "refractive_index_at_589_nm": 2.44, "refractive_index_at_589_nm_by_polarisation": {"at 29° from b": 2.16, "at 36° from c": 2.35, "at 36° from a": 2.75}, "birefringence_at_long_wavelengths": 0.351, "birefringence_at_589_nm": 0.589, "abbe_number": null, "onset_of_direct_absorption_at_1_per_μm_eV": 2.16, "onset_above_band_gap_eV": 0.0, "onset_of_direct_absorption_at_10_per_μm_eV": 2.69, "direct_absorption_at_589_nm_per_μm": 0, "efficiency_of_an_ideal_solar_cell_0.5_μm_thick_by_direct_absorption_percent": 19.2}, "ground_state": {"method": "r²SCAN+rVV10", "program": "dft", "energy_above_hull_meV_per_atom": 239, "magnetic_order": "none"}, "notes_on_the_results": {"notes": ["Every transition is moved up by 1.01 eV, which makes the least direct gap 2.16 eV, as in HSE06. That is also its band gap.", "The transition across r²SCAN+rVV10's least direct gap, at Γ, is weak: its Kane energy 2|p|²/m is 0.15 eV, as a mean over polarisations. No transition at that point up to 3.0 eV higher has a mean Kane energy of 1 eV.", "Some polarisation reaches 1 per μm at 2.16 eV, and at 2.46 eV all of them do, a spread of 0.30 eV. The first polarisation lies at 15° from a and the last at 24° from c, 85° apart.", "Up to 9 eV, the mean ε₂, smoothed by 0.1 eV, has 8 peaks, of which the lowest in energy and the most prominent are 1.2 at 2.3 eV, 3.4 at 3.4 eV, 2.9 at 5.6 eV and 3.1 at 7.3 eV.", "The mean index rises by 0.1402 from 656 to 486 nm, for an Abbe number of 10.3, which doesn't count, since the crystal absorbs at or near those wavelengths.", "Sunlight (AM1.5G) offers 11.4 mA/cm² above the band gap of 2.16 eV, of which a film 500 nm thick on a mirror, with no reflection at its front, absorbs 11.2. With only the radiative loss of a perfect absorber with that gap, a film's efficiency would be 19.2%.", "The remaining notes are on the crystal's structure and ground state.", "Its volume ends 5% smaller than in the measured structure from which it began. The calculation leaves out thermal and zero-point expansion."]}, "run_times": {"this_property": ["HSE06 single point with band energies (52 atoms, 18 k-points, bands at 8 k-points): 46 s on 32 vCPUs (AMD EPYC).", "r²SCAN+rVV10 single point with independent-particle optics (52 atoms, 32 k-points, 8-point k-mesh for the optics, 262 bands, k·p interpolation between the k-points): 55 s on 16 vCPUs (AMD EPYC).", "r²SCAN+rVV10 single point with independent-particle optics (52 atoms, 32 k-points, 1 k-point for the optics, 64 empty bands): 43 s on 16 vCPUs (AMD EPYC).", "Together these used 51 vCPU-minutes."]}}